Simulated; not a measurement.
{"formula": "SrCaNi3", "space_group": "P3m1", "property": "optical response and colour of a metal", "method": {"name": "r²SCAN+rVV10", "program": "dft", "known_error": "In our tests on 21 metals, its reflectance near 633 nm missed the measured one by 4 percentage points in the median, but by 19 to 28 in copper, TiN and AuAl₂, and in an earlier test by 38 in VN."}, "notes": ["The spectrum is that of independent particles, without local fields or spin–orbit coupling. The free electrons' damping isn't calculated, but taken as 0.1 eV. The transitions between bands are smeared by 0.1 eV, and their lifetimes, which would smooth peaks and dips, are left out.", "A reflectance is a flat surface's at normal incidence, and the colour is that of its mirror reflection in daylight. They and ε are means over polarisations. The film is free-standing and has that mean ε, and the sunlight is AM1.5G. The sphere is far smaller than the wavelength, and a value for a range is a mean over photon energy.", "These are the figures of the magnetic order that is given, and can change much with that order. The plasma energy and colour can be far off if the moments are false. Local fields would change ε most for light polarised perpendicular to its layers.", "The lowest plasmon is taken as the first energy at which ε₁ rises through zero with an ε₂ under 2, or under 5 if that zero is sharp. The strongest peak of energy loss can lie far higher."], "caution": "The crystal's structure or ground state is in some doubt; see the notes after the results.", "values": {"unscreened_plasma_energy_of_free_electrons_eV": 3.38, "least_unscreened_plasma_energy_over_polarisations_eV": 2.69, "polarisation_of_plasmon_and_onset": "across c", "lowest_plasmon_eV": 7.84, "interband_onset_eV": null, "reflectance_percent": {"450 nm": 48, "550 nm": 48, "633 nm": 55, "650 nm": 57}, "permittivity_at_633_nm": {"ε1": -5.6, "ε2": 8.9}, "interband_ε2": {"0.5 eV": 76, "0.75 eV": 37, "1 eV": 32, "1.25 eV": 19, "1.5 eV": 14, "2 eV": 8.5, "3 eV": 7.0, "5 eV": 3.2}, "plasmonic_quality_−ε1/ε2_at_633_nm": 0.63, "colour_CIELAB": {"L*": 75, "a*": 5, "b*": 2, "C*": 5}, "sunlight_absorbed_by_an_opaque_piece_percent": 41, "daylight_through_a_10_nm_film_percent": 46, "width_of_hyperbolic_range_eV": 0.0, "absorption_of_a_small_sphere_in_water_um2_per_um3": {"400 to 700 nm": 29, "700 to 1350 nm": 7.6}, "mean_interband_ε2_from_800_to_2500_nm": 32}, "structure": {"cell": {"a": 4.02, "c": 8.318}, "sites": [["Sr", "1a", 0, 0, 0], ["Ca", "1b", "1/3", "2/3", 0.4392], ["Ni", "1a", 0, 0, 0.6663], ["Ni", "1b", "1/3", "2/3", 0.7533], ["Ni", "1c", "2/3", "1/3", 0.7067]], "relaxed_in": "r²SCAN+rVV10", "starting_structure": "a calculated one from the Open Quantum Materials Database"}, "ground_state": {"method": "r²SCAN+rVV10", "program": "dft", "energy_above_hull_meV_per_atom": 43, "magnetic_order": "ferromagnetic", "kind_of_order_is_decided_in_this_method": false}, "notes_on_the_results": {"notes": ["The free electrons' plasma energy is 3.38 eV (3.7 across c and 2.7 along c). The plasmon is given for light polarised across c, where the crystal conducts best. With the transitions between bands, the lowest plasmon lies at 7.84 eV, where that polarisation's ε₁ rises through zero and ε₂, with the free electrons' part, is 1.2. By axis, the lowest plasmons are: 7.84 eV across c and none under 8 eV (a zero at 0.53 eV is too damped) along c.", "For light polarised across c, the ε₂ of the transitions between bands is already over 1 at 0.3 eV, the lowest energy that is looked at, so no onset is given. A clear window, in which it stays under 1 just above the plasmon, is looked for only where the plasmon lies under 5 eV.", "At 633 nm, by axis, ε is −7.9 + 10i across c and −1.0 + 6.6i along c. Depending on the polarisation, it reflects 63% across c and 39% along c, a contrast of 24 points.", "The absorption of a small sphere of it in water has no strong, clear peak between 0.5 and 5 eV, but rises to 123 μm² per μm³ by 5 eV. The sphere's plasmon needs ε₁ near −3.5 and a small ε₂.", "From 3.09 eV to 4.25 eV, ε₁ is negative for one polarisation and positive for another, and that is the widest of several such stretches. But to count as hyperbolic it has to be larger in size than ε₂ in both, and no such range is 0.05 eV wide. Within that stretch it comes nearest at 3.72 eV, where ε is −2.1 + 4.2i across c and 1.2 + 6.2i along c.", "The remaining notes are on the crystal's structure and ground state.", "The magnetic order is undecided, since the lowest states are too close to rank with confidence. DFT often gives a metal weak moments that the real one lacks, so this one's may not be real."]}, "run_times": {"this_property": ["r²SCAN+rVV10 single point with independent-particle optics (5 atoms, 882 k-points, 97 bands, k·p interpolation between the k-points, spin-polarised): 65 s on 16 vCPUs (AMD EPYC)."]}}